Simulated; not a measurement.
{"formula": "Eu3In2P4", "space_group": "Pnnm", "property": "magnetic moments under pressure", "method": {"name": "r²SCAN+rVV10, from cells of slightly less and more volume with the shape and atoms relaxed, at 0 K", "program": "dft", "known_error": "In our tests of r²SCAN on three strongly magnetic metals, the net moment's fall with pressure was within 12% of the measured one in two of them, but three times too small in YFe₂, and in 29 crystals whose d ln m/d ln V was 1 or more, another meta-GGA found no magnetic order in half, and typically differed by a factor of two in the rest."}, "notes": ["The remaining notes are on the crystal's structure and ground state.", "r²SCAN can make the volume of a compound of divalent Eu 5% too small."], "caution": "The crystal's structure or ground state is in some doubt; see the notes after the results.", "values": {"log_moment_slope_with_log_volume": 0.0, "hydrostatic_bulk_modulus_GPa": 51.5}, "structure": {"cell": {"a": 6.549, "b": 15.943, "c": 4.272}, "sites": [["Eu", "2a", 0, 0, 0], ["Eu", "4g", 0.2903, 0.1974, 0], ["In", "4g", 0.1425, 0.4114, 0], ["P", "4g", 0.2301, 0.8298, 0], ["P", "4g", 0.2472, 0.5692, 0]], "relaxed_in": "r²SCAN+rVV10", "starting_structure": "a measured one from the Crystallography Open Database"}, "ground_state": {"method": "r²SCAN+rVV10", "program": "dft", "energy_above_hull_meV_per_atom": 0, "magnetic_order": "ferromagnetic"}, "notes_on_the_results": {"notes": ["With 2% less and more volume (steps of 0.02 in ln V), and the shape and atoms relaxed, in the same magnetic order, the pressure changes by +1.08 and −0.98 GPa, which is a bulk modulus of 51.5 GPa. Each 1% of volume changes a by 0.55%, b by 0.25% and c by 0.20%.", "The integral of the spin density's size, which is 2.38 μB per atom, changes by 0.00% when squeezed and by +0.01% when stretched, so d ln m/d ln V is 0.00. The net moment changes by +0.001 and 0.000 μB per formula unit.", "The remaining notes are on the crystal's structure and ground state.", "Learned potentials relaxed some other structures of this formula and put them higher, and DFT didn't calculate them, so one may still be lower.", "r²SCAN puts europium's filled 4f states too high, which often closes a gap, and then makes its magnetic order unreliable. In that functional the crystal's electrons nearly fill whole bands, so the real one may well be a semiconductor.", "r²SCAN+rVV10 can choose the wrong magnetic order in a metal."]}, "run_times": {"this_property": ["r²SCAN+rVV10 relaxation in a fixed cell, 8 runs (18 atoms, 192 k-points, spin-polarised): from 69 s (3 steps) to 1.8 min (4 steps) on 16 vCPUs (AMD EPYC), summing to 11 min."]}}